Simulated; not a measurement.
{"title": "Si₂H₆(g) → Si₂H₅* + H*, at the two atoms of one dimer (bare Si and bare Si) on Si₀.₂₅Ge₀.₇₅(001)-2×1, strained to the lattice of Si (−3.0%)", "sort": "dissociative adsorption", "process": "epitaxy on Si₀.₂₅Ge₀.₇₅ from the vapour, or its doping, pretreatment or contamination", "equation": "Si₂H₆(g) → Si₂H₅* + H*", "surface": "Si₀.₂₅Ge₀.₇₅(001)-2×1, strained to the lattice of Si (−3.0%): rows of dimers, eight to a cell. It is clean. The site is the two atoms of one dimer (Si and Si), which are bare. In the equation, * marks a group on the surface.", "molecules": ["disilane"], "series": [{"series": "dissociative adsorption, as the crystal changes (reaction: Si₂H₆(g) → Si₂H₅* + H*; face: (001)-2×1; cover of the other sites: none; strain: that of growth on Si; at the two atoms of one dimer (bare Si and bare Si))", "what_changes": "the crystal", "here": "Si₀.₂₅Ge₀.₇₅"}, {"series": "dissociative adsorption, as the strain changes (reaction: Si₂H₆(g) → Si₂H₅* + H*; crystal: Si₀.₂₅Ge₀.₇₅; face: (001)-2×1; cover of the other sites: none; at the two atoms of one dimer (bare Si and bare Si))", "what_changes": "the strain", "here": "that of growth on Si"}, {"series": "dissociative adsorption, as the reaction changes (crystal: Si₀.₂₅Ge₀.₇₅; face: (001)-2×1; cover of the other sites: none; strain: that of growth on Si; at the two atoms of one dimer (bare Si and bare Si))", "what_changes": "the reaction", "here": "Si₂H₆(g) → Si₂H₅* + H*"}], "method": {"slab": "The slab has 7 atomic layers, and was built, before its strain, at the weighted mean of the r²SCAN+rVV10 lattice constants of Si and Ge. Its atoms are in one fixed random arrangement, apart from the site's, and other arrangements would give other values. Its lowest two layers are held, as is the underside's ending of H. The top's reconstruction and cover were chosen, and weren't tested against others. For this record DFT relaxed all but the 64 held atoms of the slab's 144 (Ge₈₃Si₂₉H₃₂), in a periodic cell of 15.37 by 15.37 Å at 90° (2.36 nm²) that is 27.5 Å high.", "dft": "Plane-wave PAW DFT in our DFT code, with a cutoff of 510 eV (around which the plane waves fade out), the single k-point (0.25, 0.25), Gaussian smearing of 0.02 eV and a dipole correction. Each gas is one molecule in a box, at the same cutoff. Structures were converged on r²SCAN+rVV10's own forces, to 0.03 eV/Å unless a doubt says otherwise, by our optimiser, in which a learned potential only chooses the next point. Each energy is then a single point with a search for lower electronic states, magnetic ones included. The values in HSE06-D3(BJ), rev-vdW-DF2 and RPBE are such single points on r²SCAN+rVV10's structures, and not those methods' own minima or saddles. RPBE has no dispersion term, so can put a state that dispersion binds, as it does a large adsorbed molecule, far too high.", "search": "Paths were searched with the potential PET-MAD (PET-MAD-S 1.6, learned from r²SCAN without spin), with D3(BJ) added. From 2 choices of reacting atoms it relaxed 221 poses with the bonds half made, tried to climb from 34 of them to saddles, and drove the bonds from 20 other starts, and found 10 paths, repeats included. Some of those tries were on this slab with its other bare atoms of group IV capped by H, since the potential can let them catch the fragments. A saddle from there was only a first guess on the bare slab. 2 of the lowest paths were then tried in DFT. The record gives one that runs downhill from the gas if there is one, and otherwise the lowest, preferring those without side reactions. Each saddle has a negative curvature in DFT, and was followed down on both sides. A lower path, or another reaction altogether, may exist. Any barrier between the gas and the path's start wasn't searched for in DFT.", "zero_point_terms": "They are harmonic, from the vibrations of 14 atoms at and around the reacting bonds, with all the others held. Each is for r²SCAN+rVV10's own states, and needn't suit a method whose value is between others.", "warnings": "The optimiser's points go through the program's interface for dynamics, which can warn of a trajectory's energy whenever the search jumps to an unrelated structure. A real change of electronic state at a given structure shows against its single point, and is then listed as a doubt."}, "known_errors": ["This sort of step missed our check against measurements. Against 3 measured activation energies of hydrides' and HCl's sticking on Si(001) and Ge(001), with zero-point terms added and the lowest of our mechanisms for each, r²SCAN+rVV10 was off by 0.33 eV on average (98% of their mean size), and too low in each. On the same structures the error was 0.26 eV (77%) in HSE06-D3(BJ), 0.21 eV (62%) in rev-vdW-DF2, 0.19 eV (57%) in RPBE. An apparent activation energy of sticking is only a rough measure of the saddle's energy from the gas.", "In 94 random steps of this kind, a second search with two to four times the tries found a path more than 0.1 eV lower, or one with no barrier, in 6, where barriers averaged 1.0 eV. Six slower ones hadn't ended, and neither search can find a mechanism that wasn't among its routes.", "On our structures, mostly of non-metals, VASP's single points repeated 133 of r²SCAN+rVV10's barriers to 0.008 eV on average (1% of their mean size), and 159 reaction energies to 0.012 eV (1%). A finer k-mesh moved such values by under 0.01 eV on average (under 1%), and by 0.17 eV at most.", "Energies are electronic ones, extrapolated to no smearing, with no zero-point, thermal or entropy terms and no spin–orbit coupling. They hold for this slab and coverage, and the slab's size wasn't varied for this case."], "reacting_bonds": {"site_and_mechanism": "Si₂H₅ goes to a surface Si atom and H to the other", "bonds_to_form": ["Si146–Si12", "H147–Si11"], "bonds_to_break": ["Si146–H147"]}, "outcome": "One saddle was found on the path.", "values": [{"quantity": "barrier", "definition": "The energy of the saddle less that of the adsorbed complex. The path itself starts 0.11 eV above the latter, and no barrier between those two was calculated.", "eV": {"r²SCAN+rVV10": 0.27, "HSE06-D3(BJ)": 0.34, "rev-vdW-DF2": 0.34, "RPBE": 0.19}, "agreement": "The slab's 3 methods with dispersion span 0.07 eV, or 26% of r²SCAN+rVV10's value.", "zero_point_term_to_add_eV": {"r²SCAN+rVV10": -0.01}}, {"quantity": "saddle's energy from the gas", "definition": "The energy of the saddle less that of the reactants apart. It's negative where the saddle lies below the gas's level.", "eV": {"r²SCAN+rVV10": -0.37, "HSE06-D3(BJ)": -0.51, "rev-vdW-DF2": -0.21, "RPBE": 0.38}, "agreement": "The slab's 3 methods with dispersion agree on the sign, and span 0.30 eV, or 81% of r²SCAN+rVV10's value. RPBE, without dispersion, has the opposite sign to r²SCAN+rVV10.", "zero_point_term_to_add_eV": {"r²SCAN+rVV10": 0.01}}, {"quantity": "reverse barrier", "definition": "The energy of the saddle less that of the path's end.", "eV": {"r²SCAN+rVV10": 2.13, "HSE06-D3(BJ)": 2.13, "rev-vdW-DF2": 1.96, "RPBE": 1.86}, "agreement": "The slab's 3 methods with dispersion span 0.17 eV, or 8% of r²SCAN+rVV10's value.", "zero_point_term_to_add_eV": {"r²SCAN+rVV10": -0.02}}, {"quantity": "largest rise", "definition": "Each method's own largest rise from one state to a later one, between the reactants and the products, among the states that it calculated. In r²SCAN+rVV10 it's from the adsorbed complex to the saddle.", "eV": {"r²SCAN+rVV10": 0.27, "HSE06-D3(BJ)": 0.34, "rev-vdW-DF2": 0.34, "RPBE": 0.38}, "agreement": "The slab's 3 methods with dispersion span 0.07 eV, or 26% of r²SCAN+rVV10's value.", "zero_point_term_to_add_eV": {"r²SCAN+rVV10": -0.01}}, {"quantity": "adsorption energy", "definition": "The energy of the adsorbed complex less that of the reactants apart. It's negative where the gas binds, before it reacts. Only places near the reacting sites were searched.", "eV": {"r²SCAN+rVV10": -0.64, "HSE06-D3(BJ)": -0.84, "rev-vdW-DF2": -0.55, "RPBE": 0.19}, "agreement": "The slab's 3 methods with dispersion agree on the sign, and span 0.29 eV, or 45% of r²SCAN+rVV10's value. RPBE, without dispersion, has the opposite sign to r²SCAN+rVV10.", "zero_point_term_to_add_eV": {"r²SCAN+rVV10": 0.02}}, {"quantity": "reaction energy", "definition": "The energy of the path's end less that of the reactants apart. It's negative where the step releases energy. The product is the minimum in which this path ends, and may not be the lowest.", "eV": {"r²SCAN+rVV10": -2.5, "HSE06-D3(BJ)": -2.64, "rev-vdW-DF2": -2.17, "RPBE": -1.48}, "agreement": "The slab's 3 methods with dispersion agree on the sign, and span 0.47 eV, or 19% of r²SCAN+rVV10's value. RPBE, without dispersion, has the same sign as r²SCAN+rVV10.", "zero_point_term_to_add_eV": {"r²SCAN+rVV10": 0.03}}], "rate_constants": {"about": "log₁₀ of rates in s⁻¹ over one saddle at one site, by harmonic transition-state theory. Each takes its method's energies, and r²SCAN+rVV10's quantum vibrations of the atoms that the zero-point terms cover, with those under 50 cm⁻¹ raised to that. The spread is that of the methods with dispersion. It isn't the whole error, since tunnelling, other paths, anharmonic motion and the other atoms' entropy are left out. None is given where a barrier is too low for the theory, or from a molecule that the method binds by under 3kT. They haven't been checked against measurements, and aren't rates of growth or etching.", "tables": [{"of": "From the gas over the saddle. It's for a free site and an ideal gas at 1 Torr, and holds while adsorbed molecules mostly desorb again. None is given where they would mostly fill the site.", "rates": [{"celsius": 300, "log10_per_second": {"r²SCAN+rVV10": 4.1, "HSE06-D3(BJ)": null, "rev-vdW-DF2": 2.7, "RPBE": -2.5}}, {"celsius": 400, "log10_per_second": {"r²SCAN+rVV10": 3.7, "HSE06-D3(BJ)": 4.7, "rev-vdW-DF2": 2.5, "RPBE": -1.9}, "spread_in_decades": 2.2}, {"celsius": 500, "log10_per_second": {"r²SCAN+rVV10": 3.4, "HSE06-D3(BJ)": 4.3, "rev-vdW-DF2": 2.4, "RPBE": -1.4}, "spread_in_decades": 1.9}]}, {"of": "From the adsorbed complex over the saddle. The molecule can desorb instead, so this doesn't rank gases by how readily they react.", "rates": [{"celsius": 300, "log10_per_second": {"r²SCAN+rVV10": 9.6, "HSE06-D3(BJ)": 9.1, "rev-vdW-DF2": 9.0, "RPBE": null}, "spread_in_decades": 0.6}, {"celsius": 400, "log10_per_second": {"r²SCAN+rVV10": 10.0, "HSE06-D3(BJ)": 9.5, "rev-vdW-DF2": 9.5, "RPBE": null}, "spread_in_decades": 0.5}, {"celsius": 500, "log10_per_second": {"r²SCAN+rVV10": 10.2, "HSE06-D3(BJ)": 9.8, "rev-vdW-DF2": 9.8, "RPBE": null}, "spread_in_decades": 0.4}]}, {"of": "Backwards from the path's end over the saddle.", "rates": [{"celsius": 300, "log10_per_second": {"r²SCAN+rVV10": -5.6, "HSE06-D3(BJ)": -5.6, "rev-vdW-DF2": -4.1, "RPBE": -3.2}, "spread_in_decades": 1.5}, {"celsius": 400, "log10_per_second": {"r²SCAN+rVV10": -2.8, "HSE06-D3(BJ)": -2.8, "rev-vdW-DF2": -1.5, "RPBE": -0.8}, "spread_in_decades": 1.3}, {"celsius": 500, "log10_per_second": {"r²SCAN+rVV10": -0.7, "HSE06-D3(BJ)": -0.8, "rev-vdW-DF2": 0.4, "RPBE": 1.0}, "spread_in_decades": 1.2}]}]}, "notes": ["HSE06-D3(BJ)'s values are less sure, since the program warned of the surface before the step, the saddle, the path's end and the adsorbed complex (dispersion reference change)."], "states": {"about": "All of these are r²SCAN+rVV10's, unless a key names another method. An atom's number is its place in the cell, and a bonded neighbour is any atom within about 1.3 times the sum of the covalent radii, which at a saddle can be a mere contact. Energies count from the surface before the step, with any arriving gas far away. An imaginary wavenumber is from DFT's curvature along a direction that the optimiser's model gave, so its size is a lower limit. Stiff vibrations are the harmonic ones above 1300 cm⁻¹, of the atoms around the reacting bonds alone. Bader's charges are left out where their basins were doubtful, and on a slab with covalent bonds between like atoms, where their signs can mislead. Löwdin's are on another scale, and are too positive by the electrons that their orbitals miss, as their mean shows. A slab's gap and edges are those of the whole thin slab at its k-points, surface states and underside included, so they aren't the material's own. Those points omit Γ, so they can overstate even the slab's gap, and serve only to compare states. Where a molecule has no bound empty level, its LUMO is a state of its box. The dipole is the whole cell's, and is positive where its positive end is on top.", "in_order": [{"state": "the surface before the step", "is": "a minimum", "bonded_neighbours_Å": {"Si11": "Si12 2.34, Ge23 2.35, Ge27 2.37", "Si12": "Si11 2.34, Ge24 2.41, Ge28 2.41"}, "loewdin_charges_e": {"Si11": 0.27, "Si12": -0.07, "mean of all atoms": 0.03}, "gap_eV": {"r²SCAN+rVV10": 0.79, "HSE06-D3(BJ)": 1.17}, "band_edges_from_the_vacuum_eV": {"r²SCAN+rVV10": {"highest_filled": -5.14, "lowest_empty": -4.35}, "HSE06-D3(BJ)": {"highest_filled": -5.27, "lowest_empty": -4.1}}, "dipole_e_Å": -0.18}, {"state": "the arriving gas", "is": "a molecule of Si₂H₆", "lengths_Å": {"Si146–H147": 1.48}, "stiff_vibrations_per_cm": [2209, 2214, 2215, 2216, 2224, 2225], "bonded_neighbours_Å": {"Si146": "H149 1.48, H148 1.48, H147 1.48, Si145 2.34", "H147": "Si146 1.48"}, "loewdin_charges_e": {"Si146": 0.4, "H147": -0.07, "mean of all atoms": 0.05}, "homo_lumo_gap_eV": {"r²SCAN+rVV10": 7.19, "HSE06-D3(BJ)": 7.45}}, {"state": "the adsorbed complex", "is": "a minimum off the path, the lowest that was found with the gas whole, which may lie at another site", "energy_eV": -0.64, "lengths_Å": {"Si146–H147": 1.48, "H148–Si9": 1.78, "Si146–Si9": 3.14}, "stiff_vibrations_per_cm": [1836, 2211, 2216, 2223, 2228, 2250], "bonded_neighbours_Å": {"Si9": "H148 1.78, Si21 2.32, Ge25 2.37, Ge10 2.48", "Si146": "H147 1.48, H149 1.48, H148 1.56, Si145 2.34", "H147": "Si146 1.48", "H148": "Si146 1.56, Si9 1.78"}, "loewdin_charges_e": {"Si9": 0.26, "Si146": 0.49, "H147": -0.06, "H148": -0.09, "mean of all atoms": 0.03}, "gap_eV": {"r²SCAN+rVV10": 0.79, "HSE06-D3(BJ)": 1.17}, "dipole_e_Å": 0.15, "other_bonds_since_the_reactants": "Si9–H148 formed"}, {"state": "the path's start", "is": "a minimum", "energy_eV": -0.53, "lengths_Å": {"Si146–Si12": 3.43, "H147–Si11": 1.76, "Si146–H147": 1.57}}, {"state": "the saddle", "is": "a saddle", "energy_eV": -0.37, "lengths_Å": {"Si146–Si12": 2.79, "H147–Si11": 1.59, "Si146–H147": 1.74}, "angles_deg": {"H147–Si146–Si12": 81, "Si146–H147–Si11": 115}, "imaginary_wavenumber_per_cm": 141, "stiff_vibrations_per_cm": [1758, 2101, 2111, 2185, 2213, 2221], "bonded_neighbours_Å": {"Si11": "H147 1.59, Ge27 2.38, Ge23 2.39, Si12 2.39, Si146 2.82", "Si12": "Ge28 2.39, Ge24 2.40, Si11 2.39, Si146 2.79", "Si146": "H148 1.48, H149 1.50, H147 1.74, Si145 2.34, Si12 2.79, Si11 2.82", "H147": "Si11 1.59, Si146 1.74"}, "loewdin_charges_e": {"Si11": 0.24, "Si12": -0.12, "Si146": 0.46, "H147": -0.04, "mean of all atoms": 0.03}, "gap_eV": {"r²SCAN+rVV10": 0.83, "HSE06-D3(BJ)": 1.21}, "dipole_e_Å": 0.02}, {"state": "the path's end", "is": "a minimum", "energy_eV": -2.5, "lengths_Å": {"Si146–Si12": 2.34, "H147–Si11": 1.49, "Si146–H147": 4.01}, "stiff_vibrations_per_cm": [1825, 2156, 2172, 2189, 2209, 2226], "bonded_neighbours_Å": {"Si11": "H147 1.49, Ge23 2.39, Ge27 2.40, Si12 2.40", "Si12": "Si146 2.34, Si11 2.40, Ge24 2.37, Ge28 2.37", "Si146": "H148 1.49, H149 1.49, Si12 2.34, Si145 2.35", "H147": "Si11 1.49"}, "loewdin_charges_e": {"Si11": 0.2, "Si12": 0.08, "Si146": 0.27, "H147": -0.04, "mean of all atoms": 0.03}, "gap_eV": {"r²SCAN+rVV10": 0.83, "HSE06-D3(BJ)": 1.21}, "dipole_e_Å": 0.09, "other_bonds_since_the_reactants": "Si9–H152 formed"}]}, "structures": {"about": "Positions in Å of the reacting groups and the atoms that hold them, with the vacuum along +z. The slab is periodic in its plane, so two bonded atoms may be printed a cell apart. The minima and saddles are r²SCAN+rVV10's.", "the path's start": "Si9 16.36 7.63 14.95; Si11 8.65 7.75 15.14; Si12 10.96 7.72 15.77; Ge23 7.80 5.68 14.33; Ge24 11.49 5.91 14.28; Ge27 7.83 9.77 14.16; Ge28 11.44 9.48 14.20; Si145 10.15 9.53 18.61; Si146 8.48 7.95 18.12; H147 7.86 8.10 16.68; H148 8.92 6.54 18.19; H149 7.23 8.13 18.91; H150 10.73 10.20 17.42; H151 9.53 10.56 19.48; H152 11.20 8.81 19.36", "the saddle": "Si9 16.36 7.63 14.95; Si11 8.55 7.75 15.20; Si12 10.91 7.76 15.65; Ge23 7.81 5.66 14.31; Ge24 11.50 5.89 14.28; Ge27 7.82 9.77 14.16; Ge28 11.42 9.53 14.13; Si145 10.90 9.71 18.39; Si146 9.28 8.09 17.90; H147 8.04 7.87 16.70; H148 9.66 6.71 18.28; H149 8.03 8.42 18.66; H150 11.27 10.52 17.19; H151 10.46 10.66 19.44; H152 12.08 8.93 18.84", "the path's end": "Si9 16.20 7.66 15.10; Si11 8.41 7.73 15.46; Si12 10.81 7.72 15.46; Ge23 7.81 5.72 14.31; Ge24 11.49 5.82 14.20; Ge27 7.83 9.70 14.22; Ge28 11.44 9.59 14.15; Si145 14.15 8.10 17.63; Si146 11.86 7.56 17.54; H147 7.91 7.77 16.87; H148 11.70 6.17 18.06; H149 11.28 8.50 18.53; H150 14.38 9.55 17.44; H151 14.79 7.65 18.90; H152 14.99 7.40 16.53"}, "run_times": ["relaxations with the learned potential PET-MAD and D3(BJ) (144 atoms): 44 s on 8 vCPUs (AMD EPYC).", "r²SCAN+rVV10 relaxation in our DFT code, with the learned potential PET-MAD choosing the steps, 6 runs (144 to 152 atoms): 71 to 290 s each on 16 vCPUs (AMD EPYC).", "r²SCAN+rVV10 single point in our DFT code, with a search for lower electronic states, 9 runs (144 to 152 atoms): 222 to 644 s each on 16 vCPUs (AMD EPYC, Intel Xeon).", "search for the step's paths with the learned potential PET-MAD and D3(BJ), 2 runs (152 to 166 atoms): 4,454 to 4,627 s each on 16 vCPUs (AMD EPYC).", "r²SCAN+rVV10 relaxation of a molecule in our DFT code, with the learned potential PET-MAD choosing the steps (8 atoms): 16 s on 8 vCPUs (AMD EPYC).", "r²SCAN+rVV10 single point of a molecule in our DFT code, with a search for lower electronic states (8 atoms): 25 s on 8 vCPUs (AMD EPYC).", "r²SCAN+rVV10 search for saddles and their ends in our DFT code, with the learned potential PET-MAD choosing the steps (152 atoms): 2,063 s on 16 vCPUs (AMD EPYC).", "rev-vdW-DF2 single point of a molecule in our DFT code, with a search for lower electronic states (8 atoms): 11 s on 8 vCPUs (AMD EPYC).", "RPBE single point of a molecule in our DFT code, with a search for lower electronic states (8 atoms): 6 s on 8 vCPUs (AMD EPYC).", "HSE06-D3(BJ) single point of a molecule in our DFT code, with a search for lower electronic states (8 atoms): 13 s on 8 vCPUs (AMD EPYC).", "rev-vdW-DF2 single point in our DFT code, with a search for lower electronic states (144 atoms): 141 s on 16 vCPUs (AMD EPYC).", "RPBE single point in our DFT code, with a search for lower electronic states (144 atoms): 194 s on 16 vCPUs (Intel Xeon).", "HSE06-D3(BJ) single point in our DFT code, with a search for lower electronic states (144 atoms): 30 s on one H200.", "rev-vdW-DF2 single points on 3 structures in our DFT code, with a search for lower electronic states (152 atoms): 491 s on 16 vCPUs (AMD EPYC).", "RPBE single points on 3 structures in our DFT code, with a search for lower electronic states (152 atoms): 465 s on 16 vCPUs (AMD EPYC).", "HSE06-D3(BJ) single points on 3 structures in our DFT code, with a search for lower electronic states (152 atoms): 98 s on one H100.", "r²SCAN+rVV10 force constants by finite differences in our DFT code, 4 runs (144 to 152 atoms): 1,489 to 3,503 s each on 16 vCPUs (AMD EPYC, Intel Xeon).", "r²SCAN+rVV10 force constants by finite differences in our DFT code (8 atoms): 80 s on 8 vCPUs (AMD EPYC)."]}